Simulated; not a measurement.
{"formula": "MgCr3(SO4)3(SeO4)3", "space_group": "P1", "property": "band gap and magnetic moments under pressure", "method": {"name": "r²SCAN+U (U = 1 eV on Cr), from cells of slightly less and more volume with the shape and atoms relaxed, at 0 K", "program": "dft", "known_error": "In our tests of r²SCAN on nine mostly stiff crystals without moments, the gap's dE/d ln V was on average 1.0 eV from the measured one and its dE/dP 7 meV per GPa, though a soft crystal's error per GPa can be many times that, and those tests say nothing of a magnet's slopes."}, "notes": ["The remaining notes are on the crystal's structure and ground state.", "In our tests on oxides, the gap in r²SCAN with a U missed measured ones by 0.5 eV on average, and was about as often too wide as too narrow.", "r²SCAN+U can choose the wrong magnetic order, or give one to a crystal that really has none."], "structure": {"cell": {"a": 8.305, "b": 8.326, "c": 8.826, "alpha": 90.43, "beta": 117.39, "gamma": 119.89}, "sites": [["Mg", "1a", -0.0032, 0.0017, 0.002], ["Cr", "1a", 0.5822, 0.7794, 0.3637], ["Cr", "1a", 0.5949, 0.2803, 0.8879], ["Cr", "1a", 0.9932, 0.481, 0.5064], ["Se", "1a", 0.0792, 0.6675, 0.1873], ["Se", "1a", 0.0795, 0.8808, 0.692], ["Se", "1a", 0.4979, 0.5927, 0.6883], ["S", "1a", 0.5172, 0.3979, 0.186], ["S", "1a", 0.7745, 0.095, 0.182], ["S", "1a", 0.7845, 0.1688, 0.6871], ["O", "1a", 0.0099, 0.8427, 0.8381], ["O", "1a", 0.1241, 0.6341, 0.3821], ["O", "1a", 0.1581, 0.7385, 0.6772], ["O", "1a", 0.2493, 0.4699, 0.6538], ["O", "1a", 0.2811, 0.1117, 0.7463], ["O", "1a", 0.3099, 0.7593, 0.1955], ["O", "1a", 0.3361, 0.1996, 0.1379], ["O", "1a", 0.4552, 0.5348, 0.1904], ["O", "1a", 0.4852, 0.604, 0.4971], ["O", "1a", 0.5824, 0.4245, 0.0496], ["O", "1a", 0.5934, 0.4534, 0.7478], ["O", "1a", 0.5995, 0.1081, 0.0321], ["O", "1a", 0.6227, 0.1424, 0.7352], ["O", "1a", 0.6523, 0.8011, 0.8392], ["O", "1a", 0.6543, 0.009, 0.5208], ["O", "1a", 0.6629, 0.8973, 0.1939], ["O", "1a", 0.7126, 0.456, 0.3622], ["O", "1a", 0.8849, 0.8485, 0.4939], ["O", "1a", 0.8741, 0.3585, 0.6537], ["O", "1a", 0.865, 0.2321, 0.3497], ["O", "1a", 0.9085, 0.4498, 0.0314], ["O", "1a", 0.9451, 0.1353, 0.15], ["O", "1a", 0.9604, 0.1639, 0.8312], ["O", "1a", 0.9984, 0.8114, 0.1497]], "relaxed_in": "r²SCAN+U (U = 1 eV on Cr)", "starting_structure": "a calculated one from the Materials Project"}, "values": {"gap_slope_with_pressure_meV_per_GPa": 27.4, "gap_slope_with_log_volume_eV": -1.5, "least_direct_gap_slope_with_log_volume_eV": -1.73, "log_moment_slope_with_log_volume": 0.27, "hydrostatic_bulk_modulus_GPa": 54.9}, "ground_state": {"method": "r²SCAN+U", "program": "dft", "energy_above_hull_meV_per_atom": 10, "band_gap_eV": 0.2, "magnetic_order": "ferromagnetic"}, "notes_on_the_results": {"notes": ["With 1% less and more volume (steps of 0.01 in ln V), and the shape and atoms relaxed, in the same magnetic order, the pressure changes by +0.56 and −0.54 GPa, which is a bulk modulus of 54.9 GPa. Each 1% of volume changes a by 0.35%, b by 0.34% and c by 0.28%, and the angles too.", "The r²SCAN+U gap changes by +15 meV when squeezed and by −15 meV when stretched, so dE/d ln V is −1.50 eV and dE/dP is 27.4 meV per GPa.", "The least direct gap changes by +17 meV when squeezed and by −18 meV when stretched, so its dE/d ln V is −1.73 eV and its dE/dP is 31.5 meV per GPa.", "The integral of the spin density's size, which is 0.26 μB per atom, changes by −0.26% when squeezed and by +0.28% when stretched, so d ln m/d ln V is 0.27. The net moment doesn't change."]}, "run_times": {"this_property": ["r²SCAN+U relaxation in a fixed cell, 9 runs (34 atoms, 108 k-points, spin-polarised): from 4.2 min to 13 min (both of those: 7 steps) on 16 vCPUs, summing to 68 min.", "r²SCAN+U single point with band energies, 3 runs (34 atoms, 108 k-points, bands at 201 k-points, spin-polarised): 2.6 to 11 min each on 16 vCPUs, summing to 21 min.", "Together these used 24 vCPU-hours."]}}